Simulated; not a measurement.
{"series": "A molecule breaks one of a surface atom's bonds (the etchant: HF; the surface: α-cristobalite SiO₂(101) with 4.9 single silanols per nm²; the site: 1; the bond: to *O (a back bond); the atom's end groups: F; the atom's bonds to the solid: 3; the atom's replaced neighbours: 2 CH₂)", "what_changes": "the proton's relay", "about": "These values are gathered from the members' own records, and the series may have further members that aren't given here. A pair of members is compared in the methods that have both. The methods disagree on it if two put it in opposite orders, each by more than any stated margin, and it's otherwise too close to tell if one is within that margin. Signs are counted likewise. A percentage is null where the mean size is within the margin. Agreement between methods doesn't show that they're right.", "quantities": [{"quantity": "the barrier from the lowest earlier minimum on the surface to the saddle, in eV", "methods_and_checks": ["Plane-wave PAW DFT on slabs in VASP 6.6.1, with no zero-point terms. A learned potential proposed the structures, r²SCAN+rVV10 converged them, and any other method is a single point on those. Where 17 saddles from the same search were set against experiments, mostly for small molecules on silicon and metals, r²SCAN+rVV10's energy from the gas was off by 0.38 eV on average (70% of their mean size), and too low in 16. Against seven measured activation energies of eliminations from silanes, halodisilanes and germanes in the gas, r²SCAN+rVV10 with zero-point terms was off by 0.18 eV on average (8%), and missed our mark on the changes between like reactions (0.28 eV off, or about 100% of their mean size). On those molecules ωB97M-V (7%) and CCSD(T) (5%) met our marks. The highest step of one atom's removal didn't predict the measured activation energies of eight whole etches of Si and SiO₂, and missed our mark. Three of those, all by halogens or their atoms, had a stage for which no path to a stable product was found, and the other five were off by 0.8 eV on average (about 80%). These checks, and any counts of repeated searches, are from calculations in our DFT code, another code. The quickest 26 of 28 steps that were searched afresh in both codes had the same sort of outcome, though in one a search found only a part of the path. Their r²SCAN+rVV10 barriers and other energies differed by a mean 0.018 eV (under 2%), and by at most 0.05 eV but for two reaction energies (0.13 and 0.28 eV), whose searches probably found different products. The other 2 weren't compared. RPBE has no dispersion term, so can put a state that dispersion binds, as it does a large adsorbed molecule, far too high. The methods' agreement is therefore also counted without it. A value “on a cluster” is a hybrid's on the slab, corrected to the named method on a cluster that is cut from it, and so isn't independent of that hybrid's."]}, {"quantity": "the largest rise on the whole way from the reactants to the products, any desorption included, in eV", "methods_and_checks": ["Plane-wave PAW DFT on slabs in VASP 6.6.1, with no zero-point terms. A learned potential proposed the structures, r²SCAN+rVV10 converged them, and any other method is a single point on those. Where 17 saddles from the same search were set against experiments, mostly for small molecules on silicon and metals, r²SCAN+rVV10's energy from the gas was off by 0.38 eV on average (70% of their mean size), and too low in 16. Against seven measured activation energies of eliminations from silanes, halodisilanes and germanes in the gas, r²SCAN+rVV10 with zero-point terms was off by 0.18 eV on average (8%), and missed our mark on the changes between like reactions (0.28 eV off, or about 100% of their mean size). On those molecules ωB97M-V (7%) and CCSD(T) (5%) met our marks. The highest step of one atom's removal didn't predict the measured activation energies of eight whole etches of Si and SiO₂, and missed our mark. Three of those, all by halogens or their atoms, had a stage for which no path to a stable product was found, and the other five were off by 0.8 eV on average (about 80%). These checks, and any counts of repeated searches, are from calculations in our DFT code, another code. The quickest 26 of 28 steps that were searched afresh in both codes had the same sort of outcome, though in one a search found only a part of the path. Their r²SCAN+rVV10 barriers and other energies differed by a mean 0.018 eV (under 2%), and by at most 0.05 eV but for two reaction energies (0.13 and 0.28 eV), whose searches probably found different products. The other 2 weren't compared. RPBE has no dispersion term, so can put a state that dispersion binds, as it does a large adsorbed molecule, far too high. The methods' agreement is therefore also counted without it. A value “on a cluster” is a hybrid's on the slab, corrected to the named method on a cluster that is cut from it, and so isn't independent of that hybrid's."]}, {"quantity": "the saddle's energy from the gas, in eV", "methods_and_checks": ["Plane-wave PAW DFT on slabs in VASP 6.6.1, with no zero-point terms. A learned potential proposed the structures, r²SCAN+rVV10 converged them, and any other method is a single point on those. Where 17 saddles from the same search were set against experiments, mostly for small molecules on silicon and metals, r²SCAN+rVV10's energy from the gas was off by 0.38 eV on average (70% of their mean size), and too low in 16. Against seven measured activation energies of eliminations from silanes, halodisilanes and germanes in the gas, r²SCAN+rVV10 with zero-point terms was off by 0.18 eV on average (8%), and missed our mark on the changes between like reactions (0.28 eV off, or about 100% of their mean size). On those molecules ωB97M-V (7%) and CCSD(T) (5%) met our marks. The highest step of one atom's removal didn't predict the measured activation energies of eight whole etches of Si and SiO₂, and missed our mark. Three of those, all by halogens or their atoms, had a stage for which no path to a stable product was found, and the other five were off by 0.8 eV on average (about 80%). These checks, and any counts of repeated searches, are from calculations in our DFT code, another code. The quickest 26 of 28 steps that were searched afresh in both codes had the same sort of outcome, though in one a search found only a part of the path. Their r²SCAN+rVV10 barriers and other energies differed by a mean 0.018 eV (under 2%), and by at most 0.05 eV but for two reaction energies (0.13 and 0.28 eV), whose searches probably found different products. The other 2 weren't compared. RPBE has no dispersion term, so can put a state that dispersion binds, as it does a large adsorbed molecule, far too high. The methods' agreement is therefore also counted without it. A value “on a cluster” is a hybrid's on the slab, corrected to the named method on a cluster that is cut from it, and so isn't independent of that hybrid's."]}, {"quantity": "the adsorption energy, in eV", "methods_and_checks": ["Plane-wave PAW DFT on slabs in VASP 6.6.1, with no zero-point terms. A learned potential proposed the structures, r²SCAN+rVV10 converged them, and any other method is a single point on those. Where 17 saddles from the same search were set against experiments, mostly for small molecules on silicon and metals, r²SCAN+rVV10's energy from the gas was off by 0.38 eV on average (70% of their mean size), and too low in 16. Against seven measured activation energies of eliminations from silanes, halodisilanes and germanes in the gas, r²SCAN+rVV10 with zero-point terms was off by 0.18 eV on average (8%), and missed our mark on the changes between like reactions (0.28 eV off, or about 100% of their mean size). On those molecules ωB97M-V (7%) and CCSD(T) (5%) met our marks. The highest step of one atom's removal didn't predict the measured activation energies of eight whole etches of Si and SiO₂, and missed our mark. Three of those, all by halogens or their atoms, had a stage for which no path to a stable product was found, and the other five were off by 0.8 eV on average (about 80%). These checks, and any counts of repeated searches, are from calculations in our DFT code, another code. The quickest 26 of 28 steps that were searched afresh in both codes had the same sort of outcome, though in one a search found only a part of the path. Their r²SCAN+rVV10 barriers and other energies differed by a mean 0.018 eV (under 2%), and by at most 0.05 eV but for two reaction energies (0.13 and 0.28 eV), whose searches probably found different products. The other 2 weren't compared. RPBE has no dispersion term, so can put a state that dispersion binds, as it does a large adsorbed molecule, far too high. The methods' agreement is therefore also counted without it. A value “on a cluster” is a hybrid's on the slab, corrected to the named method on a cluster that is cut from it, and so isn't independent of that hybrid's."], "members": [{"member": "HF", "note": "On its path the second molecule reacts by itself, and relays no proton, and the first only takes its place afterwards.", "r²SCAN+rVV10": -1.47, "CCSD(T) on a cluster": -1.32, "HSE06-D3(BJ)": -1.35, "rev-vdW-DF2": -1.37, "RPBE": -0.78, "ωB97M-V on a cluster": -1.35}, {"member": "H₂O", "note": "Its own record lists a doubt. Its path starts with one bond already parted, for which no saddle was located.", "r²SCAN+rVV10": -1.4, "CCSD(T) on a cluster": -1.21, "HSE06-D3(BJ)": -1.32, "rev-vdW-DF2": -1.32, "RPBE": -0.8, "ωB97M-V on a cluster": -1.26}, {"member": "NH₃", "r²SCAN+rVV10": -1.55, "CCSD(T) on a cluster": -1.32, "HSE06-D3(BJ)": -1.49, "rev-vdW-DF2": -1.48, "RPBE": -1.01, "ωB97M-V on a cluster": -1.4}, {"member": "none", "r²SCAN+rVV10": -0.7, "CCSD(T) on a cluster": -0.61, "HSE06-D3(BJ)": -0.63, "rev-vdW-DF2": -0.64, "RPBE": -0.36, "ωB97M-V on a cluster": -0.63}], "agreement": {"margin": 0.03, "all methods but CCSD(T) on a cluster and RPBE and ωB97M-V on a cluster": {"on_each_member's_sign": {"agree": 4, "disagree": 0}, "on_each_pair's_order": {"agree": 5, "disagree": 0, "too_close_to_tell": 1}}, "all methods": {"on_each_member's_sign": {"agree": 4, "disagree": 0}, "on_each_pair's_order": {"agree": 4, "disagree": 0, "too_close_to_tell": 2}}, "HSE06-D3(BJ) against r²SCAN+rVV10": {"on_each_member's_sign": {"agree": 4, "disagree": 0}, "on_each_pair's_order": {"agree": 5, "disagree": 0, "too_close_to_tell": 1}, "mean_difference": 0.0825, "mean_absolute_difference_as_percent_of_the_mean_size": 6.4, "mean_absolute_difference_in_changes_between_members_as_percent_of_their_mean_size": 7.3}, "rev-vdW-DF2 against r²SCAN+rVV10": {"on_each_member's_sign": {"agree": 4, "disagree": 0}, "on_each_pair's_order": {"agree": 6, "disagree": 0}, "mean_difference": 0.0775, "mean_absolute_difference_as_percent_of_the_mean_size": 6.1, "mean_absolute_difference_in_changes_between_members_as_percent_of_their_mean_size": 5.0}, "CCSD(T) on a cluster against r²SCAN+rVV10": {"on_each_member's_sign": {"agree": 4, "disagree": 0}, "on_each_pair's_order": {"agree": 5, "disagree": 0, "too_close_to_tell": 1}, "mean_difference": 0.165, "mean_absolute_difference_as_percent_of_the_mean_size": 12.9, "mean_absolute_difference_in_changes_between_members_as_percent_of_their_mean_size": 17.6}, "RPBE against r²SCAN+rVV10": {"on_each_member's_sign": {"agree": 4, "disagree": 0}, "on_each_pair's_order": {"agree": 5, "disagree": 0, "too_close_to_tell": 1}, "mean_difference": 0.542, "mean_absolute_difference_as_percent_of_the_mean_size": 42.4, "mean_absolute_difference_in_changes_between_members_as_percent_of_their_mean_size": 42.4}, "ωB97M-V on a cluster against r²SCAN+rVV10": {"on_each_member's_sign": {"agree": 4, "disagree": 0}, "on_each_pair's_order": {"agree": 6, "disagree": 0}, "mean_difference": 0.12, "mean_absolute_difference_as_percent_of_the_mean_size": 9.4, "mean_absolute_difference_in_changes_between_members_as_percent_of_their_mean_size": 9.9}}}, {"quantity": "the reaction energy, in eV", "methods_and_checks": ["Plane-wave PAW DFT on slabs in VASP 6.6.1, with no zero-point terms. A learned potential proposed the structures, r²SCAN+rVV10 converged them, and any other method is a single point on those. Where 17 saddles from the same search were set against experiments, mostly for small molecules on silicon and metals, r²SCAN+rVV10's energy from the gas was off by 0.38 eV on average (70% of their mean size), and too low in 16. Against seven measured activation energies of eliminations from silanes, halodisilanes and germanes in the gas, r²SCAN+rVV10 with zero-point terms was off by 0.18 eV on average (8%), and missed our mark on the changes between like reactions (0.28 eV off, or about 100% of their mean size). On those molecules ωB97M-V (7%) and CCSD(T) (5%) met our marks. The highest step of one atom's removal didn't predict the measured activation energies of eight whole etches of Si and SiO₂, and missed our mark. Three of those, all by halogens or their atoms, had a stage for which no path to a stable product was found, and the other five were off by 0.8 eV on average (about 80%). These checks, and any counts of repeated searches, are from calculations in our DFT code, another code. The quickest 26 of 28 steps that were searched afresh in both codes had the same sort of outcome, though in one a search found only a part of the path. Their r²SCAN+rVV10 barriers and other energies differed by a mean 0.018 eV (under 2%), and by at most 0.05 eV but for two reaction energies (0.13 and 0.28 eV), whose searches probably found different products. The other 2 weren't compared. RPBE has no dispersion term, so can put a state that dispersion binds, as it does a large adsorbed molecule, far too high. The methods' agreement is therefore also counted without it. A value “on a cluster” is a hybrid's on the slab, corrected to the named method on a cluster that is cut from it, and so isn't independent of that hybrid's. A relay comes back unchanged, so it can't change this energy. Any differences here only show which forms of the surface and the product each case's search found."], "members": [{"member": "HF", "note": "On its path the second molecule reacts by itself, and relays no proton, and the first only takes its place afterwards.", "r²SCAN+rVV10": -0.17, "CCSD(T) on a cluster": -0.04, "HSE06-D3(BJ)": -0.03, "rev-vdW-DF2": -0.1, "RPBE": 0.17, "ωB97M-V on a cluster": -0.11}, {"member": "H₂O", "note": "Its own record lists a doubt. It's to the lowest product found. The path's own is -0.02 eV in r²SCAN+rVV10.", "r²SCAN+rVV10": -0.18, "HSE06-D3(BJ)": -0.04, "rev-vdW-DF2": -0.12, "RPBE": 0.22}, {"member": "NH₃", "note": "It's to the lowest product found. The path's own is -0.01 eV in r²SCAN+rVV10.", "r²SCAN+rVV10": -0.18, "HSE06-D3(BJ)": -0.04, "rev-vdW-DF2": -0.12, "RPBE": 0.22}, {"member": "none", "r²SCAN+rVV10": -0.18, "CCSD(T) on a cluster": -0.05, "HSE06-D3(BJ)": -0.04, "rev-vdW-DF2": -0.12, "RPBE": 0.2, "ωB97M-V on a cluster": -0.11}], "agreement": {"margin": 0.03, "all methods but CCSD(T) on a cluster and RPBE and ωB97M-V on a cluster": {"on_each_member's_sign": {"agree": 3, "disagree": 0, "too_close_to_tell": 1}, "on_each_pair's_order": {"agree": 0, "disagree": 0, "too_close_to_tell": 6}}, "all methods": {"on_each_member's_sign": {"agree": 0, "disagree": 4}, "on_each_pair's_order": {"agree": 0, "disagree": 0, "too_close_to_tell": 6}}, "HSE06-D3(BJ) against r²SCAN+rVV10": {"on_each_member's_sign": {"agree": 3, "disagree": 0, "too_close_to_tell": 1}, "on_each_pair's_order": {"agree": 0, "disagree": 0, "too_close_to_tell": 6}, "mean_difference": 0.14, "mean_absolute_difference_as_percent_of_the_mean_size": 78.9, "mean_absolute_difference_in_changes_between_members_as_percent_of_their_mean_size": null}, "rev-vdW-DF2 against r²SCAN+rVV10": {"on_each_member's_sign": {"agree": 4, "disagree": 0}, "on_each_pair's_order": {"agree": 0, "disagree": 0, "too_close_to_tell": 6}, "mean_difference": 0.0625, "mean_absolute_difference_as_percent_of_the_mean_size": 35.2, "mean_absolute_difference_in_changes_between_members_as_percent_of_their_mean_size": null}, "RPBE against r²SCAN+rVV10": {"on_each_member's_sign": {"agree": 0, "disagree": 4}, "on_each_pair's_order": {"agree": 0, "disagree": 0, "too_close_to_tell": 6}, "mean_difference": 0.38, "mean_absolute_difference_as_percent_of_the_mean_size": 214.1, "mean_absolute_difference_in_changes_between_members_as_percent_of_their_mean_size": null}, "CCSD(T) on a cluster against r²SCAN+rVV10": {"on_each_member's_sign": {"agree": 2, "disagree": 0}, "on_each_pair's_order": {"agree": 0, "disagree": 0, "too_close_to_tell": 1}, "mean_difference": 0.13, "mean_absolute_difference_as_percent_of_the_mean_size": 74.3, "mean_absolute_difference_in_changes_between_members_as_percent_of_their_mean_size": null}, "ωB97M-V on a cluster against r²SCAN+rVV10": {"on_each_member's_sign": {"agree": 2, "disagree": 0}, "on_each_pair's_order": {"agree": 0, "disagree": 0, "too_close_to_tell": 1}, "mean_difference": 0.065, "mean_absolute_difference_as_percent_of_the_mean_size": 37.1, "mean_absolute_difference_in_changes_between_members_as_percent_of_their_mean_size": null}}}]}